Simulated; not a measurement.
{"formula": "Ga2AlCrSe6", "space_group": "C2/c", "property": "lattice thermal conductivity", "of": {"temperature_K": 600}, "method": {"name": "the phonons' Boltzmann equation with three-phonon, four-phonon and isotope scattering but none by spins, and wave-like tunnelling between branches, on forces from r²SCAN", "program": "The DFT code, phono3py 4.13 and FourPhonon 1.3, with our own scripts for the force constants", "known_error": "In our tests near 300 K, some in PBEsol, crystals that were too anharmonic for this method or had imaginary modes came out at 0.3 to 4 times the measured value."}, "notes": ["The crystal is taken as perfectly ordered, and any mixing of its elements on one kind of site, as in a solid solution, would usually lower the conductivity, and greatly if their masses differ widely.", "The forces are those of the antiferromagnetic state that was calculated, at 0 K. Heat that the spins carry is left out, and so is their scattering of phonons. That scattering would lower the lattice's part, above all where the spins are disordered. In our test at 300 K, MnF₂, MnO and MnTe, and NiO and Fe₂O₃ with a U, came out at 0.7 to 1.4 times their measured conductivities, but Cr₂O₃ at 3.4 times.", "An element's sites are numbered in the order in which the structure lists them.", "Wavevectors q are in the reciprocal axes of the conventional cell.", "The remaining notes are on the crystal's structure and ground state.", "r²SCAN can choose the wrong magnetic order, or give one to a crystal that really has none."], "caution": "Some of these results are doubtful; see the notes after them.", "structure": {"cell": {"a": 12.277, "b": 11.283, "c": 6.539, "beta": 100.63}, "sites": [["Ga", "8f", 0.1814, 0.0936, 0.2971], ["Al", "4e", 0, 0.7589, 0.25], ["Cr", "4e", 0, 0.4116, 0.25], ["Se", "8f", 0.1103, 0.4137, 0.6224], ["Se", "8f", 0.1228, 0.2676, 0.1004], ["Se", "8f", 0.1291, 0.091, 0.6302]], "relaxed_in": "r²SCAN", "starting_structure": "a calculated one from the Alexandria database"}, "values": {"conductivity_W_per_m_K": null}, "ground_state": {"method": "r²SCAN", "program": "dft", "energy_above_hull_meV_per_atom": 79, "magnetic_order": "antiferromagnetic"}, "notes_on_the_results": {"notes": ["The conductivity isn't settled, since at 600 K the calculated widths of its phonons are on average 20.4% of their frequencies, counting none as over 100%, and we trust this perturbation theory only up to 8%. Without four-phonon scattering, whose calculated rates are unsure once they are so high, the mean width would be 10.4%. The fitted force constants give no imaginary phonon.", "The solution itself came to 0.51 W/(m K), as a mean over directions. That and the figures below may be far off, and count as no values. In our tests, crystals that were too anharmonic mostly came out at 0.4 to 0.9 times their measured conductivities, but CuI at 4 times. The force constants were fitted to the forces in 36 randomly displaced supercells, with Born charges found by perturbation theory with PBEsol+U, on the crystal as relaxed in that, with a U of 2.8 eV on Cr.", "By direction, the solution came to 0.42 W/(m K) along a, 0.51 along b and 0.60 along c.", "The heat capacity is 1.83 MJ/(m³ K). In displacements as large as classical thermal motion's, the cubic forces are 25% of the harmonic ones. The strongest bonds set that figure, which says little of a loosely held atom. Over all the modes, most of which carry little heat, the phonons' widths are on average 20.4% of their frequencies, and would be 10.4% without four-phonon scattering. Four-phonon collisions make 38% of the scattering of those that carry the heat.", "Half of the heat is carried by phonons below 92 cm⁻¹, and nine tenths below 181, in a spectrum that reaches 320. Half is carried by free paths of over 0.93 nm, in modes that hold 3.5% of the heat capacity. Half is carried by phonons that are faster than 1.5 km/s, and half by those that live longer than 0.77 ps. These medians follow whichever modes still carry the heat, so more scattering can raise them.", "By frequency, in steps of 25 cm⁻¹ from zero, the shares of the heat are 21, 13, 9, 11, 13, 12, 9, 4, 1 and 2%, with 5% above 250. By branch, counted from the lowest at each wavevector, the first 6 carry 9, 15, 6, 7, 4 and 1%, and the other 54 together 59%.", "These are the 8 modes with the largest shares of the heat on this mesh of 350 wavevectors, each with its number of equivalent wavevectors, its frequency, speed and lifetime, and their joint share: branch 2 at q = (0, 1/5, 0), ×2, 18 cm⁻¹, 3.0 km/s, 12 ps, 5.2%; branch 2 at q = (1/5, 1/5, 0), ×4, 22 cm⁻¹, 2.8 km/s, 6.1 ps, 4.0%; branch 2 at q = (0, 0, 1/7), ×2, 21 cm⁻¹, 2.8 km/s, 6.2 ps, 3.2%; branch 1 at q = (0, 0, 1/7), ×2, 20 cm⁻¹, 2.8 km/s, 5.7 ps, 2.9%; branch 4 at q = (0, 2/5, 2/7), ×4, 53 cm⁻¹, 2.5 km/s, 4.5 ps, 1.8%; branch 2 at q = (1/5, 0, 0), ×2, 14 cm⁻¹, 2.6 km/s, 5.8 ps, 1.8%; branch 1 at q = (1/5, 0, 1/7), ×2, 28 cm⁻¹, 2.7 km/s, 4.5 ps, 1.4%; branch 1 at q = (1/5, 0, 0), ×2, 14 cm⁻¹, 2.6 km/s, 3.7 ps, 1.1%. The modes nearest Γ also stand for the longer waves that the mesh misses, so their shares, and those of the lowest frequencies, depend on the mesh. The four-phonon rates are sampled at random, so the lifetime and share of a mode that is scattered mostly that way can be far off.", "It would be 50% higher without four-phonon scattering, the same with one isotope of each element, and the same by relaxation times, which treat every collision as resisting the flow. Tunnelling between modes gives 64% of it, or 0.33 W/(m K), which is left out of the shares of the heat above. Our own correction for the longest sound waves, which phono3py's mesh samples poorly, gives 3% of the conductivity. In grains of 100 nm, whose walls scatter every phonon, it is 0.50 W/(m K), or 98% as much. That includes 0.33 W/(m K) of tunnelling, which was calculated again with the walls' scattering added to the modes' widths. Of the heat in those grains, tunnelling aside, half is carried below 95 cm⁻¹ and nine tenths below 184, and the lowest three branches carry 27%. With tunnelling, the conductivity within such a grain is 0.42 W/(m K) along a, 0.50 along b and 0.59 along c. Tunnelling isn't calculated again for the mean values without four-phonon scattering and with one isotope of each element, but is held at 0.33 W/(m K).", "By the fitted force constants, the lowest optical mode at Γ is 34 cm⁻¹, with 98% of its kinetic energy on Se (93% on Se3); and the lowest mode of the waves that double the cell, at the zone-boundary point q = (1, 0, 0), is 9 cm⁻¹, with 93% of its kinetic energy on Se (82% on Se3 and 11% on Se2). Under 40 cm⁻¹ the fit can be off by tens of cm⁻¹, and can hide a weak instability. A mode can be low because its atoms are heavy, so these shares needn't show which atom is held most loosely.", "At 600 K its phonons are strongly damped. Heat then also shifts their frequencies, which is left out, and can change the value by a third or more.", "In its harmonic spectrum, by frozen waves, a mode at Γ or on the zone's boundary is too soft, beside the calculation's noise, to be sure of its frequency or that it's real.", "The remaining notes are on the crystal's structure and ground state.", "Without a U, the gap in r²SCAN of a compound with moments on an open d shell can be several times too narrow."]}, "run_times": {"this_property": ["Drawing of randomly displaced supercells: 4 s on 4 vCPUs (Intel Xeon).", "r²SCAN single point, 40 runs (spin-polarised): from 32 s (160 atoms, 1 k-point) to 8.2 min (200 atoms, 3 k-points) on 16 vCPUs, summing to 90 min.", "PBEsol+U single point, 8 runs (40 atoms, spin-polarised): from 10 s (12 k-points) to 72 s (48 k-points) on 16 vCPUs, summing to 3.9 min.", "PBEsol+U search for the lowest filling of the orbitals (40 atoms, 4 k-points, spin-polarised, light settings): 82 s on 4 vCPUs (Intel Xeon).", "PBEsol+U relaxation (40 atoms, 24 k-points, spin-polarised, 6 steps): 56 s on 16 vCPUs (Intel Xeon).", "PBEsol+U single point with band energies, 3 runs (40 atoms, 54 k-points, spin-polarised): from 54 s (bands at 27 k-points) to 65 s (bands at 32 k-points) on 16 vCPUs, summing to 3.0 min.", "PBEsol+U DFPT permittivity and Born charges with their ground state (40 atoms, 54 k-points, 72-point k-mesh for the density and further k-points of its own for the field's response, spin-polarised): 9.7 min on 32 vCPUs (AMD EPYC).", "phono3py and FourPhonon, phonon Boltzmann transport with three-phonon scattering and randomly sampled four-phonon processes, after a fit of force constants to given forces (20 atoms, 350 three-phonon q-points): 6.1 min on 16 vCPUs (AMD EPYC).", "Together these used 33 vCPU-hours."]}}